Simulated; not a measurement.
{"formula": "TaV4Sb4", "space_group": "I4/m", "property": "magnetic ordering temperature, exchange couplings and magnons", "method": {"name": "r²SCAN linear response, with a classical Monte Carlo", "program": "The DFT code and UppASD 6.0.2"}, "notes": ["The spins are turned slightly, with all the electrons free to relax, and the energy is mapped on E = −Σ J e·e over pairs of unit vectors, so a positive J favours parallel spins.", "The model leaves out anisotropy, which can hold a collinear order against a small gain.", "The Curie–Weiss temperature is much rougher than an ordering temperature, and can have the wrong sign where couplings compete.", "A coupling's neighbours are the number of such pairs that an atom of its first site has, on average.", "The values leave out spin–orbit coupling.", "The remaining notes are on the crystal's structure and ground state.", "r²SCAN can give a metal moments that are too large, or that the real one lacks, and can choose the wrong order."], "caution": "Some of these results are doubtful; see the notes after them.", "structure": {"cell": {"a": 10.153, "c": 3.483}, "sites": [["Ta", "2a", 0, 0, 0], ["V", "8h", 0.3134, 0.3863, 0], ["Sb", "8h", 0.066, 0.2854, 0]], "relaxed_in": "r²SCAN", "starting_structure": "a calculated one, made by putting other elements into a structure from the Materials Project or the Crystallography Open Database and relaxing it with the learned potential PET-OMat"}, "values": {"neel_temperature_K": null, "mean_field_temperature_K": null, "curie_weiss_temperature_K": -280, "model_keeps_the_order": false, "magnon_bandwidth_meV": null, "mean_spins_with_what_they_induce_μB": {"V": 1.36}, "chief_couplings": [{"pair": "V–V", "distance_Å": 3.14, "neighbours": 1, "spins": "parallel", "J_meV": 21.9}, {"pair": "V–V", "distance_Å": 3.14, "neighbours": 1, "spins": "opposed", "J_meV": 16.1}, {"pair": "V–V", "distance_Å": 3.48, "neighbours": 1, "spins": "parallel", "J_meV": -7.4}, {"pair": "V–V", "distance_Å": 3.48, "neighbours": 1, "spins": "parallel", "J_meV": -5.0}, {"pair": "V–V", "distance_Å": 3.51, "neighbours": 1, "spins": "opposed", "J_meV": -33.4}, {"pair": "V–V", "distance_Å": 3.51, "neighbours": 1, "spins": "opposed", "J_meV": -20.3}, {"pair": "V–V", "distance_Å": 4.44, "neighbours": 0.5, "spins": "opposed", "J_meV": 10.4}, {"pair": "V–V", "distance_Å": 4.44, "neighbours": 0.5, "spins": "opposed", "J_meV": 4.2}, {"pair": "V–V", "distance_Å": 4.69, "neighbours": 2, "spins": "parallel", "J_meV": 6.4}, {"pair": "V–V", "distance_Å": 4.69, "neighbours": 2, "spins": "opposed", "J_meV": -5.2}, {"pair": "V–V", "distance_Å": 5.09, "neighbours": 2, "spins": "opposed", "J_meV": -7.3}, {"pair": "V–V", "distance_Å": 5.09, "neighbours": 2, "spins": "parallel", "J_meV": 0.3}, {"pair": "V–V", "distance_Å": 5.64, "neighbours": 1, "spins": "opposed", "J_meV": -19.9}, {"pair": "V–V", "distance_Å": 5.64, "neighbours": 1, "spins": "opposed", "J_meV": -7.0}]}, "ground_state": {"method": "r²SCAN", "program": "dft", "energy_above_hull_meV_per_atom": 37, "magnetic_order": "antiferromagnetic"}, "notes_on_the_results": {"notes": ["In this calculation it is a metal.", "All of one atom's couplings add up to: V +117 meV. In such a sum each counts as positive where it favours this order. The model fades them out between 12 and 24 Å, and each sum is of the faded ones, though the chief couplings are given whole. Pairs that the crystal's symmetry relates have different couplings in this order, which no Heisenberg model on a rigid lattice would give. One cause may be that the order strains the cell, so that the pairs' lengths differ from those listed by up to 0.06 Å. The couplings are therefore averaged for all but the magnons, and then add up to: V +77.5 meV. In the model, parallel spins lie 75 meV per spin above this order, with the structure held.", "Cooled in UppASD, the model ends in a spiral or canted state, 13 meV per spin below this order. That gain is 25.3% of the cooled state's energy. In that state the V–V pairs at 3.14 Å that are opposed in this order have a mean cosine of +1.00, and the V–V pairs at 7.39 Å that are parallel in this order have a mean cosine of −0.50.", "In a classical Monte Carlo (UppASD) the cooled state orders at 238 K, against 401 K in mean field. Since that state isn't the collinear order that was calculated, neither of its temperatures is given as a value. Couplings from small turns may not hold so far from the calculated order, so they suggest only that turning some spins would lower it.", "The response is on a k-mesh of 540 points, with a smearing of 0.1 eV.", "A metal's distant couplings converge slowly. In our test on 142 metals of up to 16 atoms, by the force theorem, a k-mesh 1.5 times as fine, with the couplings faded out by 36 Å, changed the mean-field temperature by a median 1%. It changed those stiffnesses and magnon speeds that we would give as values by a median 3%, and one in ten by over 14%, and it reversed the order's stability against small turns in 9 of the metals.", "The remaining notes are on the crystal's structure and ground state.", "In its magnetic order, a distortion strains the crystal by up to 1.3% and shifts atoms by up to 0.07 Å, which is averaged out in the structure that is given."]}, "run_times": {"this_property": ["r²SCAN single point (9 atoms, 81 k-points, spin-polarised, light settings): 19 s on 4 vCPUs (AMD EPYC).", "r²SCAN single point with exchange couplings (9 atoms, 540 k-points, spin-polarised): 15 min on 16 vCPUs (Intel Xeon).", "UppASD, classical Heisenberg Monte Carlo temperature scan with the model's ground state and spin waves (4 spins and 2,609 couplings per cell, supercells of some thousands of spins): 5.9 min on 4 vCPUs (AMD EPYC).", "Together these used 4.4 vCPU-hours."]}}